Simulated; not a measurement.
{"formula": "VS4At", "space_group": "P-1", "property": "relaxed structure and formation energy", "method": {"name": "r²SCAN+rVV10", "program": "dft", "known_error": "On crystals of molecules or chains in our tests, it missed measured formation enthalpies by 0.07 eV per atom and volumes by 3% on average."}, "notes": ["DFT took every step of the relaxation. No distortion of lower symmetry was looked for, except any that an order of spins or orbitals brings, so the crystal may be unstable against one.", "The values with spin–orbit coupling rest on a further run, with no atom moved and the spins started along c. All the others leave it out.", "The hull is built from a list of measured and predicted phases of these elements, in the same method. Most of those were relaxed by a learned potential and then loosely by DFT, which in a few left the potential's cell as it was.", "A label such as S1 counts that element's sites, in the structure's order.", "Our list of phases has no other structure of this formula, so none was compared.", "Nearly all the compounds of At from which the hull is built are copies of like elements' compounds, so a missing competing phase is likelier than usual.", "Spin–orbit coupling, left out unless a result names it, is strong in At. In our r²SCAN tests it raised four astatides' formation energies by 0.2 eV per At atom, lowered KAtF₄'s by as much, and narrowed the astatides' gaps by up to 0.9 eV.", "Astatine has no stable isotope, so this crystal is radioactive.", "Without a U, r²SCAN+rVV10 can turn an insulating sulfide or selenide with moments into a metal, as r²SCAN did GaV₄S₈ in our tests, though most such metals had no gap in HSE06 either.", "r²SCAN+rVV10 can give a metal moments that are too large, or that the real one lacks, and can choose the wrong order."], "caution": "Some of these results are doubtful; see the notes after them.", "values": {"formation_energy_eV_per_atom": -0.527, "energy_above_hull_meV_per_atom": 24, "band_gap_eV": 0.0, "states_at_fermi_level_per_eV_per_atom": 0.23, "unenhanced_sommerfeld_coefficient_mJ_per_K2_per_mol_of_atoms": 0.53, "density_g_per_cm3": 4.14, "volume_Å3_per_atom": 26.05, "magnetic_order": "antiferromagnetic", "kind_of_order_is_decided_in_this_method": true, "net_moment_μB_per_formula_unit": 0.0, "formation_energy_with_spin_orbit_eV_per_atom": -0.531, "band_gap_with_spin_orbit_eV": 0.0, "states_at_fermi_level_with_spin_orbit_per_eV_per_atom": 0.18, "dimensions_of_bonding": 1, "is_polar": false, "nearest_neighbours_Å": {"S–S": 2.04, "V–S": 2.4, "At–At": 3.14}, "neighbours": {"V": "8 S at 2.40 to 2.44 Å and 2 V at 3.04 and 3.06 Å", "S1": "1 S at 2.04 Å and 2 V at 2.41 Å", "S2": "1 S at 2.04 Å and 2 V at 2.43 Å", "S3": "1 S at 2.04 Å and 2 V at 2.43 and 2.44 Å", "S4": "1 S at 2.04 Å and 2 V at 2.40 Å", "At": "2 At at 3.14 and 3.15 Å (152° apart)"}, "lowest_mixture_of_other_formulas": [{"formula": "VS4", "space_group": "C2/c", "share_of_atoms": 0.833, "formation_energy_eV_per_atom": -0.661, "structure_is_from": "the Materials Project"}, {"formula": "At", "share_of_atoms": 0.167}], "energy_above_that_mixture_meV_per_atom": 24}, "structure": {"cell": {"a": 6.1, "b": 6.782, "c": 8.003, "alpha": 97.91, "beta": 102.39, "gamma": 100.49}, "sites": [["V", "2i", 0.2505, 0.0005, 0.4994], ["S", "2i", 0.0153, 0.8358, 0.6682], ["S", "2i", 0.0828, 0.2831, 0.591], ["S", "2i", 0.423, 0.9625, 0.2529], ["S", "2i", 0.475, 0.7589, 0.5877], ["At", "2i", 0.2515, 0.4624, 0.0314]], "relaxed_in": "r²SCAN+rVV10", "before_relaxation": {"source": "a guess, made by putting other elements into another crystal's structure, with its cell estimated from like compounds, by learned potentials and a fit to DFT's volumes", "space_group": "P-1", "cell": {"a": 6.034, "b": 7.582, "c": 7.683, "alpha": 97.71, "beta": 101.7, "gamma": 101.59}, "sites": [["V", "2i", 0.2502, 0.0001, 0.4996], ["S", "2i", 0.0179, 0.8715, 0.6904], ["S", "2i", 0.0838, 0.258, 0.5717], ["S", "2i", 0.4168, 0.9318, 0.2444], ["S", "2i", 0.4815, 0.8043, 0.6232], ["At", "2i", 0.2501, 0.4778, 0.022]]}}, "notes_on_the_results": {"notes": ["The states at the Fermi level are averaged over about 0.1 eV. Its bands overlap so little that this average may be what gives it most of them, so they and the Sommerfeld coefficient are only rough.", "Through its 8 S, V shares faces with 2 V. That count leaves out At.", "The strongest bonds, judged by their lengths, form chains, and the shortest contact between those is S–At at 3.43 Å.", "The formation energy is relative to bcc V, orthorhombic S₈ and solid At₂ (a calculated form, as the solid has never been made).", "It has no gap, as the valence and conduction bands overlap, by at least 0.04 eV.", "With spin–orbit coupling it has no gap, as the valence and conduction bands overlap by at least 0.02 eV. Without it there is none, as they overlap by at least 0.04 eV. The two overlaps come from different k-points, so a change in them needn't all be the coupling's."]}, "run_times": {"relaxation_and_ground_state": ["r²SCAN+rVV10 single point, 39 runs: from 15 s (12 atoms, 36 k-points, spin-polarised) to 8.2 min (12 atoms, 168 k-points, spin-polarised, light settings) on 16 vCPUs, summing to 81 min.", "r²SCAN+rVV10 relaxation, unconverged, 2 runs (12 atoms, 120 k-points, spin-polarised): 27 min (30 steps) and 50 min (31 steps) on 16 vCPUs (Intel Xeon).", "r²SCAN+rVV10 relaxation, 20 runs: from 3.6 min (12 atoms, 288 k-points, spin-polarised, 4 steps) to 73 min (24 atoms, 64 k-points, spin-polarised, 26 steps) on 16 vCPUs, summing to 7.0 h.", "r²SCAN+rVV10 single point with band energies, 3 runs (12 atoms, 320 k-points, spin-polarised): from 3.8 min (bands at 15 k-points) to 7.4 min (bands at 37 k-points) on 16 vCPUs (Intel Xeon), summing to 18 min.", "r²SCAN+rVV10 single point with density of states (12 atoms, 75 k-points, 600-point k-mesh for the density of states, spin-polarised): 3.1 min on 16 vCPUs (Intel Xeon).", "r²SCAN+rVV10+SOC single point with density of states (12 atoms, 75 k-points, 600-point k-mesh for the density of states): 21 min on 16 vCPUs (Intel Xeon).", "r²SCAN+rVV10+SOC single point with band energies (12 atoms, 75 k-points, bands at 15 k-points): 6.5 min on 16 vCPUs (Intel Xeon).", "Together these used 168 vCPU-hours."]}}